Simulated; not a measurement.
{"formula": "Pt2HfAl", "space_group": "P6_3/mmc", "property": "optical response and colour of a metal", "method": {"name": "r²SCAN", "program": "dft", "known_error": "In our tests on 21 metals, its reflectance near 633 nm missed the measured one by 4 percentage points in the median, but by 19 to 28 in copper, TiN and AuAl₂, and in an earlier test by 38 in VN."}, "notes": ["The spectrum is that of independent particles, without local fields or spin–orbit coupling. The free electrons' damping isn't calculated, but taken as 0.1 eV. The transitions between bands are smeared by 0.1 eV, and their lifetimes, which would smooth peaks and dips, are left out.", "A reflectance is a flat surface's at normal incidence, and the colour is that of its mirror reflection in daylight. They and ε are means over polarisations. The film is free-standing and has that mean ε, and the sunlight is AM1.5G. The sphere is far smaller than the wavelength, and a value for a range is a mean over photon energy. The dip is the lowest clear local minimum from 390 to 750 nm, and its place is only rough.", "The lowest plasmon is taken as the first energy at which ε₁ rises through zero with an ε₂ under 2, or under 5 if that zero is sharp. The strongest peak of energy loss can lie far higher. Over 8 eV ε₁ often grazes zero, so the plasmon can be many eV wide, and another zero could have counted. Its energy hasn't been tested against measurement."], "structure": {"cell": {"a": 4.256, "c": 8.634}, "sites": [["Hf", "2c", "1/3", "2/3", 0.25], ["Pt", "4f", "1/3", "2/3", 0.5875], ["Al", "2a", 0, 0, 0]], "relaxed_in": "r²SCAN", "starting_structure": "a guess, made by putting other elements into a known structure and scaling its cell"}, "values": {"unscreened_plasma_energy_of_free_electrons_eV": 4.3, "least_unscreened_plasma_energy_over_polarisations_eV": 2.67, "polarisation_of_plasmon_and_onset": "across c", "lowest_plasmon_eV": 14.51, "interband_onset_eV": null, "reflectance_percent": {"450 nm": 40, "550 nm": 34, "633 nm": 42, "650 nm": 44}, "permittivity_at_633_nm": {"ε1": 7.0, "ε2": 12}, "dip_in_reflectance": {"wavelength_nm": 520, "reflectance_percent": 33}, "interband_ε2": {"0.5 eV": 22, "0.75 eV": 16, "1 eV": 9.0, "1.25 eV": 8.4, "1.5 eV": 17, "2 eV": 12, "3 eV": 16, "5 eV": 9.3}, "colour_CIELAB": {"L*": 66, "a*": 8, "b*": -4, "C*": 9}, "sunlight_absorbed_by_an_opaque_piece_percent": 53, "daylight_through_a_10_nm_film_percent": 38, "width_of_hyperbolic_range_eV": 0.25, "absorption_of_a_small_sphere_in_water_um2_per_um3": {"400 to 700 nm": 11, "700 to 1350 nm": 6.8}, "mean_interband_ε2_from_800_to_2500_nm": 13}, "ground_state": {"method": "r²SCAN", "program": "dft", "energy_above_hull_meV_per_atom": 0, "magnetic_order": "none"}, "notes_on_the_results": {"notes": ["The free electrons' plasma energy is 4.30 eV (4.9 across c and 2.7 along c). The plasmon is given for light polarised across c, where the crystal conducts best. That polarisation's ε₁ first rises through zero at 1.25 eV, but with an ε₂ of 11 that is too damped to count as a plasmon. The lowest zero that is sharp, or has little loss, is the plasmon at 14.51 eV.", "Up to 8 eV, the mean ε₂ of the transitions between bands has local peaks of 17 at 1.5 eV, 19 at 3.3 eV and 12 at 6.3 eV. For light polarised across c, the ε₂ of the transitions between bands is already over 1 at 0.3 eV, the lowest energy that is looked at, so no onset is given. A clear window, in which it stays under 1 just above the plasmon, is looked for only where the plasmon lies under 5 eV.", "At 633 nm, by axis, ε is 0.56 + 8.5i across c and 20 + 18i along c. Depending on the polarisation, it reflects 38% across c and 48% along c, a contrast of 10 points.", "Between 0.5 and 5 eV, a small sphere of it in water absorbs with its most prominent peak at 1.97 eV, where its cross-section for each volume is 15 μm² per μm³ and ε is 0.74 + 8.4i for the polarisation that absorbs most. By 5 eV that cross-section has risen further, to 47. The sphere's plasmon needs ε₁ near −3.5 and a small ε₂.", "From 0.78 eV to 1.03 eV the crystal is hyperbolic: ε₁ is negative for one polarisation and positive for another, and in both larger in size than ε₂. The loss matters least at 0.80 eV, where ε is −29 + 24i across c and 6.2 + 4.9i along c. Its lower end is set by the positive ε₁, and just beyond it ε is 4.9 + 5.2i along c. Its upper end is set by the negative ε₁, and just beyond it ε is −13 + 13i across c."]}, "run_times": {"this_property": ["r²SCAN single point with independent-particle optics (8 atoms, 500 k-points, 137 bands, k·p interpolation between the k-points): 77 s on 4 vCPUs (AMD EPYC)."]}}